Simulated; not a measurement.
{"formula": "Ca2As2O7", "space_group": "C2/m", "property": "Seebeck coefficient against doping and temperature", "of": {"carriers": "electrons"}, "method": {"name": "Boltzmann equation at a constant relaxation time, on HSE06's bands with spin–orbit coupling, as our own script fitted them to its levels and r²SCAN's", "program": "The DFT code and BoltzTraP2 26.3.1"}, "notes": ["BoltzTraP2 interpolated the bands from 179 k-points that symmetry leaves distinct, and misses further points near the edges by about 1 meV.", "Each mass is that of one parabolic band with as many electrons and the same conductivity or Seebeck coefficient.", "The values without an axis are for grains of all orientations side by side. In so low a symmetry the axes are the conductivity's principal ones, which are found anew at each doping and temperature.", "While one sign of carrier conducts, the coefficient depends on how the relaxation time changes with energy, and not on its length. The second set of values has scattering in proportion to the density of states, which in doped crystals missed measurements by more, nearly always falling short, and sometimes had the wrong sign.", "The highest power factor is sought among the dopings of 10¹⁷ to 10²¹ per cm³ that give the coefficient the carriers' own sign, and leave the Fermi level within 0.5 eV of the gap.", "Doping only moves the Fermi level in the static crystal's bands, which is crude at 10²¹ per cm³. Phonon drag and polarons are left out, and whether the crystal can be so doped or so heated isn't calculated.", "The remaining notes are on the crystal's structure and ground state.", "A real form can lie above another if it is made at high pressure or temperature. DFT can also misrank two forms, as r²SCAN puts rutile above anatase, and hcp Co above bcc.", "The gap in r²SCAN is typically 20 to 30% too narrow, by our tests."], "caution": "Some of these results are doubtful; see the notes after them.", "structure": {"cell": {"a": 7.064, "b": 9.321, "c": 4.909, "beta": 101.5}, "sites": [["Ca", "4g", 0, 0.3067, 0], ["As", "4i", 0.226, 0, 0.4092], ["O", "2c", 0, 0, 0.5], ["O", "4i", 0.381, 0, 0.7135], ["O", "8j", 0.2341, 0.1494, 0.2237]], "relaxed_in": "r²SCAN", "starting_structure": "a calculated one from the Materials Project"}, "values": {"net_doping_per_cm3": [1e+18, 1e+19, 1e+20, 1e+21], "seebeck_coefficient_microvolt_per_K": {"300 K": [-407, -216, -70, null], "600 K": [-498, -302, -128, null], "900 K": [-552, -355, -171, null]}, "seebeck_coefficient_with_scattering_by_density_of_states_microvolt_per_K": {"300 K": [-356, -171, -44, null], "600 K": [-446, -252, -87, null], "900 K": [-498, -302, -122, null]}, "seebeck_coefficient_by_axis_microvolt_per_K": {"best conducting": {"300 K": [-407, -216, -71, null], "600 K": [-499, -303, -129, null], "900 K": [-554, -357, -173, null]}, "second": {"300 K": [-406, -215, -70, null], "600 K": [-497, -302, -127, null], "900 K": [-551, -354, -170, null]}, "third": {"300 K": [-407, -216, -69, null], "600 K": [-496, -300, -125, null], "900 K": [-549, -352, -167, null]}}, "conductivity_over_relaxation_time_1e18_per_ohm_m_s": {"300 K": [0.055, 0.54, 5.1, null], "600 K": [0.052, 0.52, 5.0, null], "900 K": [0.05, 0.5, 4.8, null]}, "conductivity_over_relaxation_time_by_axis_1e18_per_ohm_m_s": {"best conducting": {"300 K": [0.068, 0.67, 6.4, null], "600 K": [0.065, 0.65, 6.3, null], "900 K": [0.063, 0.63, 6.1, null]}, "second": {"300 K": [0.048, 0.48, 4.5, null], "600 K": [0.046, 0.46, 4.4, null], "900 K": [0.044, 0.44, 4.2, null]}, "third": {"300 K": [0.048, 0.48, 4.5, null], "600 K": [0.046, 0.45, 4.3, null], "900 K": [0.043, 0.43, 4.1, null]}}, "fermi_level_above_the_conduction_band_bottom_eV": {"300 K": [-0.06, 0.01, 0.14, null], "600 K": [-0.17, -0.04, 0.13, null], "900 K": [-0.31, -0.12, 0.1, null]}, "conductivity_mass_in_electron_masses": {"300 K": [0.52, 0.52, 0.55, null], "600 K": [0.54, 0.54, 0.57, null], "900 K": [0.56, 0.57, 0.59, null]}, "seebeck_mass_in_electron_masses": {"300 K": [0.51, 0.51, 0.52, null], "600 K": [0.52, 0.52, 0.53, null], "900 K": [0.52, 0.52, 0.53, null]}, "highest_power_factor_over_relaxation_time_1e10_W_per_m_K2_s": {"300 K": 3.0, "600 K": 8.1, "900 K": 14}, "doping_at_that_power_factor_per_cm3": {"300 K": 3e+19, "600 K": 9e+19, "900 K": 2e+20}, "seebeck_coefficient_at_that_power_factor_microvolt_per_K": {"300 K": -130, "600 K": -135, "900 K": -139}, "gap_of_these_bands_eV": 5.71}, "ground_state": {"method": "r²SCAN", "program": "dft", "energy_above_hull_meV_per_atom": 9, "magnetic_order": "none"}, "notes_on_the_results": {"notes": ["The bands are r²SCAN's, corrected by a fit to HSE06's own levels at 54 k-points. Near the edges the fit misses a point that is left out of it by about 2 meV, on average.", "The bands have a gap of 5.71 eV, against a gap of 4.47 eV in r²SCAN with spin–orbit coupling.", "Within 0.3 eV of their bottom, the conduction bands have minima at Γ (one valley).", "A null Seebeck coefficient at one doping is where the Fermi level would lie over 0.5 eV beyond the gap, which wasn't calculated.", "The remaining notes are on the crystal's structure and ground state.", "The crystal lies 9 meV per atom above another structure of this formula, one built by analogy with a form of Ca₂V₂O₇, in space group P-1."], "on_the_method": {"known_error": "In our only tests with gaps over 1 eV in r²SCAN, on three oxides and TiCoSb, whose gaps reach 2.2 eV, it fell short of all 14 measured coefficients, typically by a third."}}, "run_times": {"this_property": ["r²SCAN+SOC single point with band energies, 5 runs (11 atoms, 60 k-points): from 7 s (bands at 11 k-points) to 26 s (bands at 84 k-points) on 16 vCPUs (AMD EPYC), summing to 77 s.", "Gaussian-process model of a hybrid's correction to the bands, 3 runs: 1 to 2 s each on 4 vCPUs (AMD EPYC), summing to 5 s.", "HSE06+SOC single point with band energies, 2 runs (11 atoms, 24 k-points, light settings): 80 s (bands at 19 k-points) and 1.8 min (bands at 24 k-points) on 16 vCPUs (AMD EPYC).", "BoltzTraP2, band interpolation and Boltzmann transport (11 atoms, 10 bands, 179 irreducible k-points): 8 s on 4 vCPUs (AMD EPYC).", "BoltzTraP2, band interpolation and search for valleys (11 atoms, 10 bands, 179 irreducible k-points): 3 s on 4 vCPUs (AMD EPYC).", "Together these used 72 vCPU-minutes."]}}